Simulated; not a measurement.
{"formula": "CsErZnTe3", "space_group": "Cmcm", "property": "the gap's shift by zero-point motion and by warming, and its slope", "method": {"name": "the gap with temperature, starting from the crystal as relaxed in r²SCAN+rVV10", "program": "VASP 6.6.1; our DFT code; the learned potential PET-OMat", "settings": {"functional": "r2SCAN"}, "run_in": "r²SCAN", "in_general": "Second-order perturbation theory (Allen, Heine and Cardona, non-adiabatic) shifts the ground state's band edges by PBEsol's or r²SCAN's harmonic phonons, corrected for long polar waves. Thermal expansion comes from a learned potential, which relaxes the crystal itself, and its effect from the ground state's method. Anharmonicity, spin–orbit coupling and excitons are omitted. PBE's zero-point shifts mostly lie within 25% of measured ones (Miglio and others, 2020), and slopes are usually too gentle. A run that names no functional takes r²SCAN where the tool allows that for the crystal, and otherwise PBEsol. In our tests on 15 crystals, r²SCAN's zero-point shifts were 40% over measured ones at the median. PBEsol's shifts are ABINIT's or Quantum ESPRESSO 7.5's, with our own pseudopotentials. r²SCAN's are VASP's, from displaced supercells. Our scripts join the sums and work out α, the expansion, supercells' force constants and, outside ABINIT, the longest waves.", "caveats": ["Its expansion is a learned potential's. Such potentials' expansions are typically 10 to 20% off measurement, and they often err on which axis expands more.", "Our PAW files hold the 4f electrons of Er in the core, as those of a trivalent ion, so its 4f moments and levels are left out unless a method treats that shell by name."]}, "values": {"zero-point_shift_of_the_gap_with_r²SCAN's_phonons_in_meV": null, "shift_of_the_gap_at_300_K_from_the_static_crystal's_with_r²SCAN's_phonons_in_meV": null, "change_of_the_gap_with_temperature_near_300_K_with_r²SCAN's_phonons_in_meV/K": null, "change_of_the_gap_with_temperature_near_300_K_at_a_fixed_lattice_with_r²SCAN's_phonons_in_meV/K": -0.384, "zero-point_shift_of_the_gap_at_a_fixed_lattice_with_r²SCAN's_phonons_in_meV": -69, "shift_of_the_gap_at_300_K_at_a_fixed_lattice_with_r²SCAN's_phonons_in_meV": -160, "band_gap_at_300_K_with_r²SCAN's_phonons_in_eV": null, "Fröhlich_coupling_α_of_the_more_strongly_coupled_carrier_with_r²SCAN's_phonons": 1.6}, "structure": {"cell": {"a": 4.353, "b": 16.746, "c": 11.537}, "sites": [["Cs", "4c", 0, 0.2552, 0.25], ["Er", "4a", 0, 0, 0], ["Zn", "4c", 0, 0.5402, 0.25], ["Te", "4c", 0, 0.942, 0.25], ["Te", "8f", 0, 0.3779, 0.5555]], "relaxed_in": "r²SCAN+rVV10", "starting_structure": "a measured one from the Crystallography Open Database"}, "notes_on_the_results": {"notes": ["The gap with temperature, by the non-adiabatic theory of Allen, Heine and Cardona in VASP, with r²SCAN's electrons and harmonic phonons in the ground state's own cell. Between the ground state's band edges this calculation has a gap of 1.73 eV.", "At a fixed lattice, zero-point motion moves the valence edge (at Γ) by +33 meV and the conduction edge (at Γ) by −36, and so the gap by −69. At 300 K these are +70, −90 and −160 meV.", "For comparison, the long-range field of polar phonons alone would bind a hole by 26 meV (α = 1.6, with ⟨√m⟩² = 0.53 electron masses), and an electron by 27 meV (α = 1.6, with ⟨√m⟩² = 0.56 electron masses). That is Fröhlich's αħω, with ε∞ = 6.1, ε₀ = 11.3 and a mean polar phonon of 17 meV. The Born charges and ε∞ are by perturbation theory in our DFT code, with r²SCAN.", "The phonons' mean energy is 12 meV. The atoms' root mean square displacements along one axis at 0 and 300 K are, in pm: Zn 5.1 and 13.3; Te 4.1 and 11.6; Cs 5.0 and 15.8; Er 3.8 and 11.6.", "The thermal expansion is by the quasi-harmonic approximation to first order, in the learned potential PET-OMat, on a structure that the potential relaxed and DFT didn't. Put on the ground state's own cell, it changes the volume by +0.33% at 0 K and +1.94% at 300 K, by which temperature it has changed a by +0.79%, b by +0.40% and c by +0.74%. In r²SCAN+rVV10 that moves the gap by +9 and +41 meV, with a slope of +0.113 meV/K near 300 K. Such potentials' expansions are typically 10 to 20% off measurement, and they often err on which axis expands more. No other learned potential that this tool uses knows all its elements, to check that by.", "At a fixed lattice, the gap changes by −0.384 meV/K near 300 K. With the expansion's +9 and +41 meV, its shifts at 0 and 300 K would be −60 and −119 meV, with a slope of −0.272 meV/K, but those totals count as no value.", "The phonons were calculated in one supercell, of 72 atoms and with one wave vector for its electrons, and interpolated to a mesh of 18×18×8, with a correction for longer polar waves. Halving that mesh moves the shifts at 0 and 300 K by 19 and 18 meV, and the slope by 0.01 meV/K. Another valley lies close to the conduction edge, and may shift differently. The sum's broadening, of 20 meV, makes the polar phonons' part of the slope a tenth or two too steep. Spin–orbit coupling is left out, which with Te can change an edge and its shift."]}, "run_times": {"this_calculation": ["Our DFT code, r²SCAN single point (12 atoms, 48 k-points): 12 s on 4 vCPUs (AMD EPYC).", "Our DFT code, r²SCAN DFPT permittivity and Born charges with their ground state (12 atoms, 48 k-points, 768-point k-mesh for the field's response in a reduced basis): 6.8 min on 16 vCPUs (AMD EPYC).", "The learned potential PET-OMat, relaxation, and quasi-harmonic phonons in supercells (12-atom unit cell): 69 s on 4 vCPUs (Intel Xeon).", "Our DFT code, r²SCAN+rVV10 single point, 4 runs (12 atoms, 120 k-points): 17 s each on 4 vCPUs (AMD EPYC), summing to 68 s.", "Our DFT code, r²SCAN+rVV10 single point with band energies, 4 runs (12 atoms, 24 k-points, bands at 54 k-points): 12 to 37 s each on 16 vCPUs, summing to 73 s.", "Our DFT code, r²SCAN+rVV10 single point with band energies, 2 runs (12 atoms, 24 k-points, bands at 4 k-points): 9 to 10 s each on 4 vCPUs (AMD EPYC)."]}}